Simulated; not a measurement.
{"material": "amorphous SiO₂/largely crystalline HfO₂ with an oxide layer of 50% Sn and 50% Ti, at 10.9×10¹⁴ cations/cm²", "family": "thinner and thicker dipole layers between amorphous silica and largely crystalline hafnia", "design": {"dopant": "Ti", "codopant": "Sn", "share": 50, "cations": 12}, "added_cations_1e14_per_cm2": {"Sn": 5.44, "Ti": 5.44}, "method": "Learned potentials made this structure. NEP89 quenched the two films, and PET-MAD relaxed them, and then, with every mass set to 25 u, melted the middle of the stack at 5000 K, held it at 3200 K for 4.5 ps, cooled it to 1400 K in 9 ps and then to 100 K, and relaxed it. r²SCAN at 500 eV (PAW, Γ point, dipole correction) then relaxed it for up to 12 steps, towards 0.12 eV/Å. Atoms tagged 0 stayed where the potentials put them, and those tagged 2 moved as one body. The undoped stacks' and crystalline oxides' values were calculated beforehand in the DFT code, with the same PAW files. A threshold shift is the vacuum step of a blank, which is the same stack with a layer of HfO₂, less this stack's. The blank's layer has as many cations as this one. What HSE06 adds to the blank is taken from a blank with eight. No cell was tested for whether bonds still join the silica to the hafnia.", "check_against_measurements": "At this dose the method failed its check. With La, Al and Y, mean shifts from the blank were 0.37 V off, where predicting no shift gives 0.29, though the three came out in the measured order. From the stack with no layer, which wasn't the check's zero, they were 0.20 V off. The measured values were interpolated or scaled from other doses, and the other elements and quantities are unchecked at this one. No measured shift was compared for Sn. Measured with Ti alone, in other stacks: about +0.25 V for 1 nm of its oxide (Maeng et al., Applied Physics Letters 96, 082905, 2010).", "limits": "There is no silicon channel, gate metal or fixed charge, and the layer was put at the interface by hand. The potentials have no explicit long-range electrostatics. PET-MAD's energies favour large dipoles more than r²SCAN's do, so it probably exaggerates differences between layers. The slab's free faces can set its gap. The melt's height is fixed by an assumed volume for each oxide, which the added thickness mostly repeats.", "note": "This is one small glass. Its step scatters from glass to glass by 0.6 to 1.2 V, depending on the layer, so only the mean of many is a prediction. A state's shares are as the DFT code divides it among the atoms, and another division would give other shares.", "zero_of_the_shifts": "The blank only adds HfO₂ to HfO₂, which should shift nothing, yet its vacuum step lies 0.41 ± 0.05 V from that of the stack with no layer, for an unknown cause. So the zero of these shifts is unsure by about that much, and those from the blank were mostly more negative than the measured ones. This layer's mean shift is negative from the blank and positive from the stack with no layer, so the calculation doesn't show which way it moves a threshold.", "threshold_shift_of_all_cells_V": {"mean": -0.137, "standard_error": 0.065, "cells": 120, "mean_from_the_stack_with_no_layer": 0.294}, "r2SCAN": {"vacuum_step_hafnia_less_silica_eV": -2.439, "slab_gap_eV": 2.371, "highest_filled_state_shares": {"O": 0.96, "Si": 0.03, "Hf": 0.0, "Ti": 0.01, "Sn": 0.01}, "lowest_empty_state_shares": {"O": 0.19, "Si": 0.0, "Hf": 0.01, "Ti": 0.76, "Sn": 0.03}, "threshold_shift_V": 0.561, "largest_force_left_eV_per_angstrom": 0.105, "dopants": {"Sn": {"effective_coordination_number": 4.86, "oxygen_bond_angstrom": 2.004, "share_of_its_oxygens_on_Si": 0.37, "share_of_its_oxygens_on_Hf": 0.37}, "Ti": {"effective_coordination_number": 4.13, "oxygen_bond_angstrom": 1.86, "share_of_its_oxygens_on_Si": 0.04, "share_of_its_oxygens_on_Hf": 0.61}}, "Si_O_Si_bridges": 43, "oxygens_on_one_Si": 10, "O_O_bonds": 0}, "structure_from_the_learned_potentials": {"cell_angstrom": [10.5, 10.5, 30.0], "elements": "O O O O O O Si O O O O Si O Si O O O O O O Si Si O O O Si O O Si Si O O Si O O O Si Si O O O Si O Si O Si O O O O O Si Si Si O O Si Si O Si O Si O Si O O O Si O O O Si O O O Hf O O O Hf Hf Hf O O O Hf Hf O O O O O O O O O O O Hf O O Hf O Hf O Hf O O Hf Hf O O Hf O O Hf Hf Hf O O O O O Hf Hf Hf O O O O O O Hf O O O Hf Hf O O Hf Hf O O O O Ti O Sn O O O O O O O O O O O O Ti O O O Ti O O Ti O O Ti Sn Sn Sn Sn O O Ti Sn", "tags": "100011010110110101000100011010111101001101001011100110001101101100100010121122221211212212122221111112212112212121122112222121111212211211122212111111111111111111111111111111111111", "positions_angstrom": [[0.032, 3.201, 11.034], [0.661, 9.747, 7.991], [6.392, 0.08, 5.726], [7.056, 6.276, 7.616], [4.616, 1.325, 13.761], [6.505, 4.402, 9.411], [3.548, 4.322, 8.238], [1.072, 8.75, 12.433], [1.014, 5.761, 5.368], [2.396, 8.131, 9.246], [9.01, 9.25, 12.299], [2.032, 4.522, 5.667], [0.426, 4.72, 13.055], [6.008, 9.015, 9.58], [0.21, 8.219, 5.873], [8.719, 2.221, 9.356], [8.786, 9.761, 6.716], [3.535, 5.604, 9.192], [6.623, 9.384, 8.14], [3.448, 2.837, 8.885], [7.683, 5.137, 8.547], [3.586, 7.123, 9.757], [4.848, 4.446, 7.269], [6.923, 8.059, 5.791], [3.56, 4.6, 5.015], [10.233, 6.412, 9.398], [5.27, 4.855, 11.714], [0.083, 6.417, 7.78], [1.843, 9.667, 9.088], [8.781, 2.547, 7.74], [7.111, 8.443, 10.672], [2.583, 4.333, 11.681], [10.216, 8.158, 11.807], [3.496, 6.844, 11.343], [0.452, 0.403, 5.613], [3.356, 10.166, 12.019], [10.4, 6.648, 6.169], [6.131, 1.59, 6.294], [0.754, 5.56, 10.338], [9.757, 6.888, 12.673], [1.228, 3.154, 5.218], [0.965, 4.441, 11.522], [7.602, 1.926, 6.853], [0.953, 1.858, 6.179], [10.174, 7.853, 10.217], [5.069, 4.354, 5.662], [8.75, 5.803, 9.564], [4.969, 7.799, 9.321], [5.642, 2.37, 11.096], [2.431, 1.623, 6.789], [10.278, 2.245, 7.233], [1.781, 10.18, 11.956], [8.983, 2.684, 10.912], [3.51, 1.493, 7.981], [5.62, 2.829, 5.342], [5.017, 1.381, 7.447], [7.328, 8.794, 12.233], [6.282, 3.827, 10.942], [8.871, 6.285, 5.683], [3.778, 5.418, 12.099], [1.192, 10.26, 10.437], [7.275, 6.494, 6.024], [7.122, 7.494, 13.161], [10.29, 5.953, 13.869], [2.263, 4.556, 7.279], [8.531, 4.134, 7.609], [5.384, 10.338, 10.176], [10.399, 9.663, 6.546], [6.222, 5.468, 5.27], [3.064, 0.186, 8.79], [0.831, 6.688, 14.848], [7.186, 9.444, 6.605], [10.031, 0.22, 15.172], [4.049, 10.258, 24.972], [3.846, 9.178, 20.821], [0.562, 5.373, 19.556], [9.286, 2.611, 22.971], [7.546, 7.818, 24.927], [7.551, 10.261, 24.975], [5.797, 3.859, 24.555], [5.802, 3.143, 20.948], [7.548, 1.2, 23.45], [9.482, 6.941, 19.42], [8.848, 1.72, 19.044], [4.047, 2.565, 24.922], [8.381, 8.237, 17.904], [4.052, 6.445, 23.449], [9.299, 0.081, 23.161], [5.951, 5.56, 15.524], [4.046, 5.008, 24.98], [2.454, 0.87, 16.094], [2.292, 2.605, 22.97], [0.552, 5.005, 24.985], [9.294, 7.859, 22.969], [5.801, 0.082, 23.158], [7.661, 4.027, 21.059], [7.424, 3.353, 17.121], [3.697, 5.83, 13.637], [2.164, 2.662, 20.752], [2.522, 1.236, 19.262], [0.476, 3.974, 21.016], [5.801, 9.11, 24.547], [5.794, 2.608, 22.967], [3.821, 5.278, 19.224], [7.547, 5.01, 24.984], [9.34, 2.762, 20.784], [4.543, 7.263, 18.838], [0.542, 2.563, 24.925], [9.296, 3.86, 24.559], [5.653, 7.912, 20.652], [5.8, 5.329, 23.165], [4.083, 1.572, 21.372], [7.548, 6.448, 23.455], [4.106, 6.599, 21.258], [4.056, 10.086, 18.019], [2.302, 9.107, 24.548], [0.552, 6.442, 23.452], [9.685, 8.215, 20.961], [3.971, 3.978, 20.829], [2.308, 7.854, 22.963], [7.541, 2.567, 24.928], [4.056, 7.816, 24.92], [9.3, 5.333, 23.173], [4.356, 0.322, 19.806], [4.048, 1.196, 23.447], [2.34, 7.874, 20.879], [0.575, 6.633, 21.357], [7.444, 6.795, 21.327], [0.207, 0.376, 17.696], [0.557, 7.813, 24.919], [6.542, 10.061, 12.787], [2.3, 5.327, 23.162], [9.299, 9.112, 24.553], [5.832, 1.902, 19.268], [9.911, 2.944, 16.201], [0.55, 10.254, 24.978], [7.704, 5.627, 19.61], [9.183, 1.204, 16.699], [0.44, 5.558, 17.388], [2.297, 0.079, 23.159], [0.548, 1.195, 23.452], [2.298, 3.859, 24.555], [7.622, 1.395, 21.288], [5.801, 7.858, 22.963], [6.148, 9.858, 20.204], [5.061, 9.076, 15.705], [7.649, 0.464, 19.637], [7.578, 0.781, 15.208], [9.672, 0.541, 13.332], [8.962, 5.599, 14.846], [8.017, 6.123, 17.397], [7.865, 3.774, 11.425], [7.534, 8.483, 16.036], [2.051, 8.752, 17.253], [0.484, 1.524, 21.311], [5.306, 1.619, 16.522], [8.73, 9.473, 19.713], [4.401, 4.289, 17.414], [2.144, 6.636, 19.293], [7.509, 10.37, 17.67], [2.131, 4.076, 19.17], [6.439, 10.319, 16.085], [3.1, 6.575, 16.485], [10.102, 8.09, 16.959], [9.28, 4.334, 19.067], [1.055, 7.154, 16.601], [1.051, 0.83, 12.82], [0.846, 9.147, 20.69], [5.796, 3.063, 17.658], [8.737, 1.443, 11.924], [5.916, 4.633, 19.35], [3.838, 1.75, 15.263], [4.021, 8.263, 17.18], [4.027, 5.17, 15.439], [7.275, 6.83, 14.989], [9.162, 4.59, 16.876], [6.905, 7.498, 19.085], [3.277, 3.414, 15.086], [1.962, 0.172, 17.645], [5.09, 0.663, 11.936]]}, "structure_after_r2SCAN": {"cell_angstrom": [10.5, 10.5, 30.0], "elements": "O O O O O O Si O O O O Si O Si O O O O O O Si Si O O O Si O O Si Si O O Si O O O Si Si O O O Si O Si O Si O O O O O Si Si Si O O Si Si O Si O Si O Si O O O Si O O O Si O O O Hf O O O Hf Hf Hf O O O Hf Hf O O O O O O O O O O O Hf O O Hf O Hf O Hf O O Hf Hf O O Hf O O Hf Hf Hf O O O O O Hf Hf Hf O O O O O O Hf O O O Hf Hf O O Hf Hf O O O O Ti O Sn O O O O O O O O O O O O Ti O O O Ti O O Ti O O Ti Sn Sn Sn Sn O O Ti Sn", "tags": "100011010110110101000100011010111101001101001011100110001101101100100010121122221211212212122221111112212112212121122112222121111212211211122212111111111111111111111111111111111111", "positions_angstrom": [[0.058, 3.126, 10.917], [0.661, 9.747, 7.991], [6.392, 0.08, 5.726], [7.056, 6.276, 7.616], [4.986, 1.252, 13.788], [6.52, 4.378, 9.4], [3.548, 4.322, 8.238], [1.141, 8.803, 12.382], [1.014, 5.761, 5.368], [2.415, 8.157, 9.262], [9.048, 9.192, 12.282], [2.032, 4.522, 5.667], [0.532, 4.608, 12.927], [6.038, 8.942, 9.563], [0.21, 8.219, 5.873], [8.686, 2.171, 9.33], [8.786, 9.761, 6.716], [3.528, 5.608, 9.174], [6.623, 9.384, 8.14], [3.448, 2.837, 8.885], [7.683, 5.137, 8.547], [3.594, 7.125, 9.725], [4.848, 4.446, 7.269], [6.923, 8.059, 5.791], [3.56, 4.6, 5.015], [10.231, 6.407, 9.378], [5.302, 4.802, 11.688], [0.083, 6.417, 7.78], [1.84, 9.682, 9.084], [8.781, 2.547, 7.74], [7.142, 8.364, 10.647], [2.641, 4.266, 11.52], [10.305, 8.182, 11.748], [3.531, 6.827, 11.31], [0.452, 0.403, 5.613], [3.308, 10.443, 12.09], [10.4, 6.648, 6.169], [6.131, 1.59, 6.294], [0.765, 5.518, 10.264], [9.908, 6.85, 12.547], [1.228, 3.154, 5.218], [1.019, 4.351, 11.376], [7.602, 1.926, 6.853], [0.953, 1.858, 6.179], [10.23, 7.863, 10.164], [5.069, 4.354, 5.662], [8.739, 5.825, 9.565], [5.0, 7.742, 9.277], [5.699, 2.318, 11.069], [2.431, 1.623, 6.789], [10.278, 2.245, 7.233], [1.737, 10.303, 11.948], [8.997, 2.624, 10.87], [3.51, 1.493, 7.981], [5.62, 2.829, 5.342], [5.017, 1.381, 7.447], [7.398, 8.678, 12.206], [6.329, 3.783, 10.919], [8.871, 6.285, 5.683], [3.799, 5.363, 11.991], [1.186, 10.314, 10.415], [7.275, 6.494, 6.024], [7.269, 7.376, 13.145], [10.482, 5.894, 13.685], [2.263, 4.556, 7.279], [8.531, 4.134, 7.609], [5.362, 10.225, 10.2], [10.399, 9.663, 6.546], [6.222, 5.468, 5.27], [3.064, 0.186, 8.79], [1.075, 6.644, 14.601], [7.186, 9.444, 6.605], [10.207, 0.1, 15.141], [4.306, 10.441, 24.7], [4.118, 9.368, 20.644], [0.818, 5.55, 19.295], [9.542, 2.795, 22.698], [7.802, 8.001, 24.654], [7.808, 10.444, 24.702], [6.053, 4.042, 24.282], [6.048, 3.324, 20.683], [7.804, 1.384, 23.177], [9.725, 7.114, 19.127], [9.085, 1.869, 18.799], [4.303, 2.748, 24.649], [8.606, 8.436, 17.635], [4.308, 6.629, 23.176], [9.555, 0.265, 22.888], [6.141, 5.458, 15.254], [4.302, 5.192, 24.708], [2.548, 0.963, 15.963], [2.548, 2.788, 22.697], [0.808, 5.188, 24.712], [9.55, 8.042, 22.697], [6.057, 0.266, 22.885], [7.912, 4.194, 20.817], [7.727, 3.408, 16.877], [3.637, 5.763, 13.533], [2.415, 2.85, 20.484], [2.75, 1.425, 19.032], [0.713, 4.154, 20.756], [6.057, 9.294, 24.274], [6.051, 2.792, 22.694], [4.069, 5.444, 18.948], [7.803, 5.193, 24.712], [9.592, 2.929, 20.524], [4.788, 7.443, 18.592], [0.798, 2.746, 24.653], [9.552, 4.043, 24.287], [5.909, 8.077, 20.365], [6.056, 5.513, 22.892], [4.344, 1.763, 21.108], [7.805, 6.632, 23.182], [4.366, 6.776, 20.99], [4.067, 10.126, 17.89], [2.558, 9.291, 24.275], [0.809, 6.626, 23.18], [9.947, 8.384, 20.669], [4.223, 4.165, 20.563], [2.564, 8.038, 22.69], [7.797, 2.75, 24.655], [4.312, 7.999, 24.648], [9.556, 5.516, 22.9], [4.572, 0.489, 19.566], [4.304, 1.38, 23.175], [2.613, 8.055, 20.612], [0.833, 6.82, 21.088], [7.697, 6.967, 21.05], [0.354, 0.349, 17.643], [0.813, 7.997, 24.646], [6.576, 9.913, 12.802], [2.556, 5.51, 22.89], [9.556, 9.295, 24.28], [6.088, 2.051, 19.026], [10.259, 2.985, 16.061], [0.806, 10.438, 24.705], [7.947, 5.777, 19.349], [9.466, 1.269, 16.547], [0.68, 5.657, 17.159], [2.553, 0.262, 22.886], [0.804, 1.378, 23.179], [2.554, 4.042, 24.282], [7.863, 1.542, 21.021], [6.057, 8.041, 22.69], [6.364, 9.996, 19.832], [5.14, 9.386, 15.525], [7.86, 0.636, 19.369], [7.888, 0.914, 14.799], [9.55, 0.52, 13.364], [9.196, 5.526, 14.691], [8.232, 6.219, 17.05], [7.911, 3.743, 11.401], [7.593, 8.567, 15.823], [2.194, 8.832, 16.903], [0.732, 1.702, 21.046], [5.592, 1.67, 16.388], [8.92, 9.628, 19.47], [4.63, 4.352, 17.225], [2.398, 6.806, 19.039], [7.754, 10.536, 17.336], [2.376, 4.252, 18.916], [6.696, 10.407, 15.677], [3.35, 6.615, 16.344], [10.226, 8.106, 16.575], [9.521, 4.485, 18.824], [1.238, 7.242, 16.303], [0.907, 0.889, 12.789], [1.109, 9.3, 20.323], [6.074, 3.166, 17.4], [8.714, 1.386, 11.867], [6.176, 4.794, 19.09], [4.064, 1.699, 15.197], [4.17, 8.381, 16.926], [4.21, 5.176, 15.269], [7.53, 6.742, 14.975], [9.449, 4.635, 16.658], [7.162, 7.623, 18.788], [3.579, 3.358, 14.98], [2.116, 0.24, 17.496], [5.18, 0.61, 11.91]]}, "run_times": ["melt and quench of 2 cells with the learned potential PET-MAD, 64 runs (180 atoms): 2,502 to 6,397 s each on 4 vCPUs (AMD EPYC, Intel Xeon).", "r²SCAN relaxation, 127 runs (180 atoms): 124 to 801 s each on 16 vCPUs (AMD EPYC, Intel Xeon).", "HSE06 single point, 4 runs (180 atoms): 538 to 1,555 s each on 16 vCPUs (AMD EPYC, Intel Xeon)."]}